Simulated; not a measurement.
{"fragment": "Si2H6", "formula": "Si2H6", "covered_by": "Cl*, 6 in the cell, or 6.0 a nm²", "face": "Rh(111)", "about": "Part of a network of reactions for the thermal atomic layer deposition of Rh on itself. The slab was cut from the crystal at rev-vdW-DF2's lattice (a = 3.811 Å), and is 6.6 Å thick, with its lowest 50% of atoms held. In rev-vdW-DF2's tests of this slab with Cl, CO and an adatom, a finer k-mesh than the energies' moved an energy of adsorption by up to 0.01 eV (0.6%), a wider cell (where the site was the same) by 0.04 eV (2.1%), and more held layers by 0.06 eV (3.0%), where the percentages are of those energies' mean size. The clean slab has no moment in rev-vdW-DF2, but r²SCAN+rVV10 has a magnetic state that is 3 meV an atom lower, which isn't used.", "method": "Plane-wave PAW DFT in our DFT code. rev-vdW-DF2 made the structures and vibrations, from starts that learned potentials proposed, and r²SCAN+rVV10, optB88-vdW and RPBE are single points on those structures. optB88-vdW is close kin to rev-vdW-DF2, so their agreement shows little. RPBE has no dispersion, so it binds large fragments too weakly, to the slab and to each other. A star marks what is adsorbed. Energies are electronic, with no zero-point energy unless they say so. PET-MAD ran with D3 dispersion. The slab is Rh64, with its lowest 32 atoms held, in a cell of 1.01 nm² by 25 Å, with a dipole correction. Its k-mesh is 2×2 shifted for structures and 3×3 shifted for energies, which are extrapolated from a Gaussian smearing of 0.2 eV. Each energy had a search for lower electronic states. rev-vdW-DF2's also tested for a magnet, and the other methods have spin only where it found one. In a bond or a structure the slab's atoms are marked (s) and the layer's (l), and z is from the slab's highest atom under the layer alone. Atoms count as bonded within 1.22 times the sum of their covalent radii plus 0.1 Å, and hollows of different stacking aren't told apart. Wavenumbers are with the slab held still, so by the reduced mass the stretch of a bond to one of its atoms is too low, by up to about half where that atom is much the lighter. The layer is held still too, so the stretch of a heavy atom's bond to one of its light atoms can be several times too low. The layer's copies are spectators, and whatever the equation names is added to them. Every structure has that same count, which stay whole on the slab but are arranged anew, and its energy is taken against the layer alone, as its own search arranged it, which needn't be the lowest way. What is added can squeeze the spectators into the rest of a small cell, which can cost more than on a wide face at this coverage. Only a metal atom that is added, bare or in a complex, may bond to spectators, and not if one of its ligands is their like. Any other bond to one counts as another species, and so as another step. Whether such a layer would form, or last at a process's temperature, isn't tested here.", "the_layer_alone_in_rev-vdW-DF2": {"copies_by_their_bonds": {"Cl to 3 Rh": 4, "Cl to 2 Rh": 2}}, "known_errors": ["Against 9 binding energies of H, O and small molecules on Ru, Rh and Ir, derived from measurements, the mean absolute error was 0.33 eV (29% of the mean size) in rev-vdW-DF2, 0.49 (43%) in r²SCAN+rVV10, 0.33 (29%) in optB88-vdW and 0.29 (25%) in RPBE. In rev-vdW-DF2, all of them were too strong. RPBE's error is mostly that of NH₃ and two alkanes, which it binds too weakly or not at all. In rev-vdW-DF2, 7 differences between them of over 0.2 eV (0.61 on average) were 25% off, and 100% had the right sign. So rev-vdW-DF2 missed our pass mark (0.2 eV and 25%, with differences under 50% off and 85% right in sign). Trends between faces are barely tested. No measured case had a halogen, a precursor or a large ligand, or was on Mo or a compound.", "That check is of clean faces. Among spectators only two values were checked, water's binding among O on Ru and CO's barrier to burning among O on Rh (with 0.44 of a layer, against the measured 0.5), and the mean absolute error was 0.18 eV (20% of the mean size) in rev-vdW-DF2, 0.33 (37%) in r²SCAN+rVV10, 0.18 (21%) in optB88-vdW and 0.27 (30%) in RPBE. These are too few for a pass.", "A lower arrangement may exist. A fragment that is no step's reactant has seldom had such a start.", "Of 161 random states and tops on covered faces, a search twice as long from another seed found one lower by over 0.1 eV for 29 (18%), by 1.12 eV at most, and only a higher one for 25. It found one for 1 of the 2 that had none.", "In 14 random cases with no spin in the narrower cells, VASP's r²SCAN+rVV10 gave the saddles' heights over their two ends within 0.008 eV of this program's on average (1.0% of their mean size), and 0.04 eV at worst."], "search": "The learned potential PET-MAD relaxed 56 starts, and then 32 changes to the lowest. The starts brought the free molecule down onto the layer or into a hole in it, so a lower form may lie behind a barrier. Some were set aside, as it broke up (33 starts); it bonded to a spectator (3 starts); a spectator rose out of contact with the slab (1 start). Another learned potential relaxed the lowest again. DFT relaxed 5 of the proposed structures.", "reaction": "Si2H6(g) → Si2H6*", "its_energy_eV": {"covered": {"rev-vdW-DF2": -0.33, "r²SCAN+rVV10": -0.37, "optB88-vdW": -0.44, "RPBE": 0.23, "range": "0.67 eV, 196% of their mean size (0.11 eV without RPBE)", "signs": "differ, but only by RPBE's"}}, "in_rev-vdW-DF2": {"bonded": "it lies clear of the slab", "bonds_to_the_slab_Å": "none, and the nearest contact is 3.45 Å", "own_bonds_Å": {"Si1–H2": 1.49, "Si1–H3": 1.49, "Si1–H4": 1.49, "Si1–Si5": 2.34, "Si5–H6": 1.49, "Si5–H7": 1.49, "Si5–H8": 1.49}, "bader_charge_e": 0.01, "bader_charges_e": {"Si1": 1.94, "H2": -0.65, "H3": -0.64, "H4": -0.64, "Si5": 1.94, "H6": -0.65, "H7": -0.65, "H8": -0.64}, "work_function_eV": {"the_layer_alone": 5.45, "with_it": 5.43}, "wavenumbers_cm-1": "34 41 53 54 64 123 174 364 373 419 608 614 809 885 908 910 921 926 2141 2148 2151 2152 2159 2163", "to_the_nearest_spectators_Å": ["H3–Cl(l) 3.23", "H7–Cl(l) 3.52", "Si1–Cl(l) 3.88"], "structure_Å": "Si1 0.00 0.00 4.69; H2 -0.12 0.67 6.02; H3 -0.19 1.02 3.62; H4 1.38 -0.57 4.57; Si5 -1.60 -1.70 4.50; H6 -1.37 -2.74 5.55; H7 -1.51 -2.36 3.16; H8 -2.98 -1.16 4.67; Cl(l) -0.85 3.72 1.97; Cl(l) -0.81 -5.60 1.97; Cl(l) 2.51 0.88 1.87"}, "notes": ["On the clean face it relaxed to 2 SiH* + 4 H*."], "doubts": ["Some of these results are doubtful; see the notes after them."], "notes_on_the_results": {"doubts": ["On PET-MAD 37 of 56 starts of Si2H6* broke up, so it may split where it reaches the slab, as most of those starts put it in a ready hole in the layer. Its state is only the lowest that stayed whole."]}, "run_times": ["a search for a fragment's layers with the learned potential PET-MAD (80 atoms): 1,320 s on 16 vCPUs (AMD EPYC).", "anneals by molecular dynamics, and relaxations with a learned potential, and not DFT (70 atoms): 82 s on one shared H100.", "relaxations with a learned potential, and not DFT, 2 runs (70 to 78 atoms): 1 to 3 s each on one shared H100.", "rev-vdW-DF2 relaxation of a slab in our DFT code, 9 runs (70 to 78 atoms): 43 to 1,059 s each on 16 vCPUs (AMD EPYC, Intel Xeon).", "rev-vdW-DF2 single point on a slab in our DFT code, with a search for lower electronic states, 4 runs (70 to 78 atoms): 23 to 310 s each on 16 vCPUs (AMD EPYC).", "a search for a fragment's poses with the learned potential PET-MAD (72 atoms): 198 s on 16 vCPUs (AMD EPYC).", "a search for a fragment's poses among spectators with the learned potential PET-MAD (78 atoms): 738 s on 16 vCPUs (Intel Xeon).", "r²SCAN+rVV10 single point on a slab in our DFT code, with a search for lower electronic states, 2 runs (70 to 78 atoms): 138 to 163 s each on 16 vCPUs (AMD EPYC).", "optB88-vdW single point on a slab in our DFT code, with a search for lower electronic states, 2 runs (70 to 78 atoms): 42 to 100 s each on 16 vCPUs (AMD EPYC).", "RPBE single point on a slab in our DFT code, with a search for lower electronic states, 2 runs (70 to 78 atoms): 34 to 53 s each on 16 vCPUs (AMD EPYC).", "rev-vdW-DF2 force constants of an adsorbate by finite differences in our DFT code, 2 runs (78 atoms): 405 to 1,066 s each on 16 vCPUs (Intel Xeon)."]}